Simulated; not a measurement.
{"formula": "MnGeS3", "space_group": "P2_1/c", "property": "electric field gradients and quadrupole couplings", "method": {"name": "r²SCAN+rVV10", "program": "dft", "known_error": "In our tests on 74 crystals, none a known magnet or with a U, 83 quadrupole couplings lay typically 10% from the measured ones, but small ones can be far off, and in four salts with nearly degenerate d orbitals Fe's Mössbauer splittings were mostly 1.6 to 3 times too large."}, "notes": ["The gradients are for atoms at rest. Vzz is the tensor's principal value of largest size. A coupling is the size of eQVzz/h, for the isotope's tabulated quadrupole moment Q (Stone, IAEA, INDC(NDS)-0833, 2021). A site's number counts its element's sites in the structure's order.", "The gradients are those of the magnetic state, whose order, uneven filling of the orbitals or slight distortion can give a site a gradient or an asymmetry that the structure's symmetry forbids. Where it makes a site's atoms differ, the largest is given. An NQR line leaves out the hyperfine field of that order, which would split it.", "The remaining notes are on the crystal's structure and ground state.", "A non-collinear magnetic order, of which none was calculated, may be lower.", "Without a U, the gap in r²SCAN+rVV10 of a compound with moments on an open d shell can be several times too narrow.", "r²SCAN+rVV10 can choose the wrong magnetic order, or give one to a crystal that really has none."], "caution": "Some of these results are doubtful; see the notes after them.", "structure": {"cell": {"a": 8.57, "b": 8.349, "c": 6.698, "beta": 93.41}, "sites": [["Mn", "4e", 0.011, 0.066, 0.2147], ["Ge", "4e", 0.3041, 0.6971, 0.4934], ["S", "4e", 0.0816, 0.6631, 0.9577], ["S", "4e", 0.2148, 0.0532, 0.9764], ["S", "4e", 0.4651, 0.7544, 0.7534]], "relaxed_in": "r²SCAN+rVV10", "starting_structure": "a calculated one from the Open Quantum Materials Database"}, "values": {"sites": {"Mn": {"Vzz_1e21_V_per_m2": -3.62, "asymmetry": 0.61, "Vzz_axis": "at 13° to its shortest bond (to S)", "isotope": "55Mn", "quadrupole_coupling_size_MHz": 28.9, "highest_NQR_line_MHz": 8.16}, "Ge": {"Vzz_1e21_V_per_m2": -2.45, "asymmetry": 0.97, "isotope": "73Ge", "quadrupole_coupling_size_MHz": 11.6, "highest_NQR_line_MHz": 1.78}, "S1": {"Vzz_1e21_V_per_m2": 12.5, "asymmetry": 0.25, "isotope": "33S", "quadrupole_coupling_size_MHz": 20.9, "highest_NQR_line_MHz": 10.6}, "S2": {"Vzz_1e21_V_per_m2": 12.5, "asymmetry": 0.1, "isotope": "33S", "quadrupole_coupling_size_MHz": 20.9, "highest_NQR_line_MHz": 10.5}, "S3": {"Vzz_1e21_V_per_m2": -18.9, "asymmetry": 0.44, "isotope": "33S", "quadrupole_coupling_size_MHz": 31.7, "highest_NQR_line_MHz": 16.4}}}, "ground_state": {"method": "r²SCAN+rVV10", "program": "dft", "energy_above_hull_meV_per_atom": 62, "magnetic_order": "antiferromagnetic"}, "notes_on_the_results": {"notes": ["By Löwdin's projections, Mn's d orbitals hold 5.36 electrons, and dxy + dx²−y² − (dxz + dyz)/2 − dz² is −0.05, with z along the axis of Vzz. These counts move charge from anions to cations, so they compare only between sites with like neighbours, and to about 0.03 electron. A positive imbalance makes Vzz more positive, but uneven p orbitals, which aren't counted, often outweigh it.", "Where the asymmetry is near 1, Vzz's sign and axis say little.", "The remaining notes are on the crystal's structure and ground state.", "The crystal's relaxation moved far from the starting structure."]}, "run_times": {"this_property": ["r²SCAN+rVV10 single point with electric field gradients (40 atoms, 48 k-points, spin-polarised): 73 s on 16 vCPUs (AMD EPYC).", "r²SCAN+rVV10 single point (40 atoms, 48 k-points, spin-polarised): 79 s on 16 vCPUs (AMD EPYC).", "Together these used 41 vCPU-minutes."]}}